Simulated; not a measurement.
{"formula": "AgIr2F11", "space_group": "I4/mcm", "property": "a calculation that gave no result", "of": {"calculation": "the vibrations' shifts with pressure"}, "method": {"name": "the vibrations' shifts with pressure, for the crystal as relaxed in r²SCAN", "program": "dft"}, "notes": ["The remaining notes are on the crystal's structure and ground state.", "The ground state's band edges weren't searched for again with spin–orbit coupling, so its gap with that may be too wide. The ground state's two gaps alone don't show whether spin–orbit coupling has inverted the bands.", "With spin–orbit coupling a gap in r²SCAN is usually too narrow, unless the bands are inverted, so it needn't be nearer the real one than the gap without.", "The magnetic orders were compared without spin–orbit coupling, which is strong on Ir, and can change which is lowest.", "r²SCAN can choose the wrong magnetic order, or give one to a crystal that really has none."], "caution": "The crystal's structure or ground state is in some doubt; see the notes after the results.", "structure": {"cell": {"a": 9.002, "c": 10.402}, "sites": [["Ag", "4a", 0, 0, 0.25], ["Ir", "8h", 0.1566, 0.6566, 0], ["F", "4d", 0, 0.5, 0], ["F", "8h", 0.3015, 0.8015, 0], ["F", "32m", 0.0544, 0.237, 0.3716]], "relaxed_in": "r²SCAN", "starting_structure": "a calculated one from the Alexandria database"}, "ground_state": {"method": "r²SCAN", "program": "dft", "energy_above_hull_meV_per_atom": 26, "magnetic_order": "antiferromagnetic"}, "notes_on_the_results": {"notes": ["It was stopped before it finished.", "The remaining notes are on the crystal's structure and ground state.", "Without a U, the gap in r²SCAN of a compound with moments on an open d shell can be several times too narrow."]}, "run_times": {"this_calculation": ["r²SCAN relaxation in a fixed cell, 5 runs (56 atoms, 54 k-points, spin-polarised): from 27 s (1 step) to 77 s (4 steps) on 16 vCPUs, summing to 4.4 min.", "r²SCAN finite-difference Γ-point phonons with their ground state, unfinished (56 atoms, 54 k-points, spin-polarised): 6.7 h on 16 vCPUs (Intel Xeon).", "Together these used 108 vCPU-hours."]}}